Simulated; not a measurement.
{"formula": "Nd3Ga3Ge2O10S3", "space_group": "P-62c", "property": "the band gap in LAK, TASK, mTASK or HLE17, semilocal stand-ins for a hybrid", "method": {"name": "a meta-GGA made for gaps, starting from the crystal as relaxed in r²SCAN", "program": "VASP 6.6.1", "settings": {"functional": "HLE17"}, "run_in": "HLE17", "in_general": "Each meta-GGA is self-consistent on the ground state's structure and magnetic order, without spin–orbit coupling. Against measured gaps, our mean signed errors for s–p semiconductors and for insulators over 4.5 eV were: TASK +0.1 and −0.5 eV, mTASK +0.4 and +0.5, LAK −0.2 and −2.4, HLE17 −0.3 and −1.7, and r²SCAN −0.6 and −2.5. All were low for oxides with empty d shells, and TASK averaged −0.7 in oxides and fluorides. VASP gives the levels, and our own scripts find the band edges. Any check in GPAW calls Libxc through a wrapper of our own for LAK and HLE17, and makes some of its PAW files afresh.", "caveats": ["HLE17's authors scaled its exchange and correlation empirically, partly to match semiconductors' measured band gaps, and this crystal may have been among those used.", "The starting structure is from Yan et al., Dalton Transactions, 2025, doi:10.1039/d5dt01100k, with one misprinted coordinate corrected.", "Our PAW files hold the 4f electrons of Nd in the core, as those of a trivalent ion, so its 4f moments and levels are left out unless a method treats that shell by name."]}, "values": {"band_gap_in_HLE17_in_eV": 3.85, "excess_of_the_least_direct_gap_over_the_band_gap_in_HLE17_in_eV": null}, "structure": {"cell": {"a": 10.06, "c": 7.357}, "sites": [["Nd", "6h", 0.0305, 0.3857, 0.25], ["Ga", "6g", 0.8096, 0, 0], ["Ge", "4f", "1/3", "2/3", 0.0065], ["O", "2c", "1/3", "2/3", 0.25], ["O", "6g", 0.1778, 0, 0], ["O", "12i", 0.159, 0.5034, 0.5371], ["S", "6h", 0.0203, 0.6917, 0.25]], "relaxed_in": "r²SCAN", "starting_structure": "a measured one, from a paper's table"}, "notes_on_the_results": {"notes": ["Band gap in HLE17, by VASP, on the structure that r²SCAN gave: 3.85 eV. Whether it is direct is left open, since the calculated cell is nearly 2 copies of a smaller one, whose bands it folds together.", "Band gap in r²SCAN itself, by our DFT code in the ground state: 3.77 eV."]}, "run_times": {"this_calculation": ["VASP, HLE17 ground state and band-edge search (42 atoms, 3×3×3 k-mesh): 38 min on 16 vCPUs (AMD EPYC)."]}}